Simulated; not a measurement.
{"formula": "Ba2CoSi2O7", "space_group": "P-42_1m", "property": "lattice thermal conductivity", "of": {"temperature_K": 600}, "method": {"name": "the phonons' Boltzmann equation with three-phonon, four-phonon and isotope scattering but none by spins, and wave-like tunnelling between branches, on forces from r²SCAN+U", "program": "The DFT code, phono3py 4.13 and FourPhonon 1.3, with our own scripts for the force constants", "known_error": "In our test of r²SCAN near 300 K on 7 crystals with such strongly damped phonons, it was typically a factor of 1.4 from the measured value, and mostly too low. None of those was a metal or a magnet, or held hydrogen."}, "notes": ["The conductivity is a mean over directions, for the perfect lattice as it is at 0 K, whether or not that survives to this temperature.", "The force constants were fitted to the forces in 58 randomly displaced supercells, with Born charges found by perturbation theory with PBEsol+U, on the crystal as relaxed in that, with a U of 3.32 eV on Co.", "The forces are those of the antiferromagnetic state that was calculated, at 0 K. Heat that the spins carry is left out, and so is their scattering of phonons. That scattering would lower the lattice's part, above all where the spins are disordered. In our test at 300 K, MnF₂, MnO and MnTe, and NiO and Fe₂O₃ with a U, came out at 0.7 to 1.4 times their measured conductivities, but Cr₂O₃ at 3.4 times.", "The strongest bonds set the cubic forces' share, which says little of a loosely held atom.", "The carriers' medians are weighted by the heat that each mode carries, and that of the free path needn't be the product of the other two. These medians follow whichever modes still carry the heat, so more scattering can raise them.", "Branches are counted from the lowest at each wavevector.", "The phonons' mesh has 225 wavevectors, and a listed mode's share of the heat is that of all its equivalent wavevectors together. The modes nearest Γ also stand for the longer waves that the mesh misses, so their shares, and those of the lowest frequencies, depend on the mesh.", "Tunnelling between branches is in the conductivity, and is left out of the shares of the heat and of the medians.", "The grains' walls are taken to scatter every phonon. The values by axis within one grain have the bulk crystal's tunnelling.", "The heat capacity and the diffusivity too are the vibrations' alone.", "Wavevectors q are in the reciprocal axes of the conventional cell.", "The remaining notes are on the crystal's structure and ground state.", "In our tests on oxides, the gap in r²SCAN with a U missed measured ones by 0.5 eV on average, and was about as often too wide as too narrow.", "r²SCAN+U can choose the wrong magnetic order, or give one to a crystal that really has none."], "caution": "Some of these results are doubtful; see the notes after them.", "structure": {"cell": {"a": 8.239, "c": 5.415}, "sites": [["Ba", "4e", 0.1653, 0.6653, 0.4907], ["Co", "2a", 0, 0, 0], ["Si", "4e", 0.3636, 0.8636, 0.0419], ["O", "2c", 0, 0.5, 0.8632], ["O", "4e", 0.3602, 0.8602, 0.7459], ["O", "8f", 0.078, 0.1962, 0.8222]], "relaxed_in": "r²SCAN+U (U = 2.3 eV on Co)", "starting_structure": "a measured one from the Crystallography Open Database"}, "values": {"conductivity_W_per_m_K": 1.6, "conductivity_by_axis_W_per_m_K": {"a": 1.7, "b": 1.7, "c": 1.4}, "isotopically_pure_conductivity_W_per_m_K": 1.6, "conductivity_in_100_nm_grains_W_per_m_K": 1.3, "conductivity_by_axis_within_one_100_nm_grain_W_per_m_K": {"a": 1.4, "b": 1.4, "c": 1.1}, "frequency_below_which_heat_is_carried_in_100_nm_grains_cm-1": {"50%": 48, "90%": 254}, "percent_of_heat_by_the_lowest_three_branches_in_100_nm_grains": 69, "lattice_thermal_diffusivity_mm2_per_s": 0.67, "isochoric_heat_capacity_MJ_per_m3_K": 2.43, "heat_carriers": {"median_free_path_nm": 22, "median_speed_km_per_s": 2.5, "median_lifetime_ps": 9.1, "percent_of_heat_capacity_that_carries_half_the_heat": 0.34}, "frequency_below_which_heat_is_carried_cm-1": {"50%": 41, "90%": 183}, "percent_of_heat_by_frequency_cm-1": {"0 to 50": 65, "50 to 100": 19, "100 to 150": 4, "150 to 200": 3, "200 to 250": 2, "250 to 300": 1, "300 to 350": 1, "350 to 400": 0, "400 to 450": 1, "450 to 500": 2, "over 500": 4}, "percent_of_heat_by_branch": {"1": 29, "2": 30, "3": 18, "4": 4, "5": 1, "6": 1, "7 to 72": 17}, "modes_that_carry_the_most_heat": [{"branch": 2, "at": "q = (1/5, 0, 0)", "equivalent_wavevectors": 4, "frequency_cm-1": 25, "speed_km_per_s": 3.0, "lifetime_ps": 36, "percent_of_heat": 10.6}, {"branch": 1, "at": "q = (1/5, 0, 1/9)", "equivalent_wavevectors": 8, "frequency_cm-1": 29, "speed_km_per_s": 2.5, "lifetime_ps": 26, "percent_of_heat": 8.6}, {"branch": 3, "at": "q = (1/5, 0, 0)", "equivalent_wavevectors": 4, "frequency_cm-1": 43, "speed_km_per_s": 4.6, "lifetime_ps": 11, "percent_of_heat": 7.3}, {"branch": 3, "at": "q = (0, 0, 1/9)", "equivalent_wavevectors": 2, "frequency_cm-1": 37, "speed_km_per_s": 5.3, "lifetime_ps": 13, "percent_of_heat": 4.9}, {"branch": 2, "at": "q = (1/5, 0, 1/9)", "equivalent_wavevectors": 8, "frequency_cm-1": 32, "speed_km_per_s": 2.8, "lifetime_ps": 11, "percent_of_heat": 4.5}, {"branch": 1, "at": "q = (1/5, 1/5, 0)", "equivalent_wavevectors": 4, "frequency_cm-1": 30, "speed_km_per_s": 2.4, "lifetime_ps": 22, "percent_of_heat": 3.6}, {"branch": 2, "at": "q = (1/5, 1/5, 1/9)", "equivalent_wavevectors": 8, "frequency_cm-1": 38, "speed_km_per_s": 2.5, "lifetime_ps": 12, "percent_of_heat": 3.5}, {"branch": 1, "at": "q = (1/5, 0, 0)", "equivalent_wavevectors": 4, "frequency_cm-1": 24, "speed_km_per_s": 3.0, "lifetime_ps": 11, "percent_of_heat": 3.1}], "heat_capacity_weighted_anharmonic_linewidth_percent_of_frequency": 5.0, "cubic_forces_at_classical_thermal_displacements_percent_of_harmonic": 21, "four_phonon_percent_of_heat_carrying_phonons_scattering": 14, "tunnelling_percent_of_conductivity": 25}, "ground_state": {"method": "r²SCAN+U", "program": "dft", "energy_above_hull_meV_per_atom": 0, "magnetic_order": "antiferromagnetic"}, "notes_on_the_results": {"notes": ["The conductivity would be 14% higher without four-phonon scattering, and unchanged in the relaxation-time approximation.", "Our own correction for the longest sound waves, which phono3py's mesh samples poorly, gives 16% of the conductivity.", "Tunnelling isn't calculated again for the mean values without four-phonon scattering, with one isotope of each element and in grains, but is held at 0.41 W/(m K).", "By the fitted force constants, the lowest optical mode at Γ is 59 cm⁻¹, moving the atoms mostly perpendicular to c, with 93% of its kinetic energy on Ba; and the lowest mode of the waves that double the cell, at X, is 54 cm⁻¹, moving the atoms mostly perpendicular to c, with 71% of its kinetic energy on Ba and 15% on O.", "At 600 K its phonons are strongly damped. Heat then also shifts their frequencies, which is left out, and can change the value by a third or more.", "A separate calculation of its harmonic spectrum, by frozen waves, found no imaginary mode at its own wavevectors."]}, "run_times": {"this_property": ["Drawing of randomly displaced supercells: 2 s on 4 vCPUs (Intel Xeon).", "r²SCAN+U single point, 62 runs (spin-polarised): from 20 s (96 atoms, 2 k-points) to 1.8 min (120 atoms, 2×2×2 k-mesh) on 16 vCPUs (AMD EPYC), summing to 40 min.", "PBEsol+U single point, 4 runs (24 atoms, spin-polarised): from 14 s (16 k-points, light settings) to 23 s (24 k-points) on 4 vCPUs (AMD EPYC), summing to 73 s.", "PBEsol+U single point (24 atoms, 175 k-points, spin-polarised): 23 s on 16 vCPUs (AMD EPYC).", "PBEsol+U search for the lowest filling of the orbitals, 2 runs (24 atoms, 8 k-points, spin-polarised, light settings): 13 to 33 s each on 4 vCPUs (AMD EPYC).", "PBEsol+U relaxation (24 atoms, 24 k-points, spin-polarised, 6 steps): 17 s on 16 vCPUs (AMD EPYC).", "PBEsol+U single point with band energies, 2 runs (24 atoms, 175 k-points, spin-polarised): 36 s (bands at 31 k-points) and 42 s (bands at 44 k-points) on 16 vCPUs (AMD EPYC).", "PBEsol+U DFPT permittivity and Born charges with their ground state (24 atoms, 24 k-points, 96-point k-mesh for the field's response in a reduced basis, spin-polarised): 3.1 min on 16 vCPUs (AMD EPYC).", "phono3py and FourPhonon, phonon Boltzmann transport with three-phonon scattering and randomly sampled four-phonon processes, after a fit of force constants to given forces (24 atoms, 225 three-phonon q-points): 3.3 min on 16 vCPUs (AMD EPYC).", "Together these used 13 vCPU-hours."]}}